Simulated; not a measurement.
{"material": "amorphous SiO₂/largely crystalline HfO₂ with an oxide layer of 50% B and 50% Ba, at 10.9×10¹⁴ cations/cm²", "family": "thinner and thicker dipole layers between amorphous silica and largely crystalline hafnia", "design": {"dopant": "B", "codopant": "Ba", "share": 50, "cations": 12}, "added_cations_1e14_per_cm2": {"B": 5.44, "Ba": 5.44}, "method": "Learned potentials made this structure. NEP89 quenched the two films, and PET-MAD relaxed them, and then, with every mass set to 25 u, melted the middle of the stack at 5000 K, held it at 3200 K for 4.5 ps, cooled it to 1400 K in 9 ps and then to 100 K, and relaxed it. r²SCAN at 500 eV (PAW, Γ point, dipole correction) then relaxed it for up to 12 steps, towards 0.12 eV/Å. Atoms tagged 0 stayed where the potentials put them, and those tagged 2 moved as one body. The undoped stacks' and crystalline oxides' values were calculated beforehand in the DFT code, with the same PAW files. A threshold shift is the vacuum step of a blank, which is the same stack with a layer of HfO₂, less this stack's. The blank's layer has as many cations as this one. What HSE06 adds to the blank is taken from a blank with eight. No cell was tested for whether bonds still join the silica to the hafnia.", "check_against_measurements": "At this dose the method failed its check. With La, Al and Y, mean shifts from the blank were 0.37 V off, where predicting no shift gives 0.29, though the three came out in the measured order. From the stack with no layer, which wasn't the check's zero, they were 0.20 V off. The measured values were interpolated or scaled from other doses, and the other elements and quantities are unchecked at this one. No measured shift was compared for B. No measured shift was compared for Ba.", "limits": "There is no silicon channel, gate metal or fixed charge, and the layer was put at the interface by hand. The potentials have no explicit long-range electrostatics. PET-MAD's energies favour large dipoles more than r²SCAN's do, so it probably exaggerates differences between layers. The slab's free faces can set its gap. The melt's height is fixed by an assumed volume for each oxide, which the added thickness mostly repeats.", "note": "This is one small glass. Its step scatters from glass to glass by 0.6 to 1.2 V, depending on the layer, so only the mean of many is a prediction. A state's shares are as the DFT code divides it among the atoms, and another division would give other shares.", "zero_of_the_shifts": "The blank only adds HfO₂ to HfO₂, which should shift nothing, yet its vacuum step lies 0.41 ± 0.05 V from that of the stack with no layer, for an unknown cause. So the zero of these shifts is unsure by about that much, and those from the blank were mostly more negative than the measured ones.", "threshold_shift_of_all_cells_V": {"mean": -1.171, "standard_error": 0.091, "cells": 126, "mean_from_the_stack_with_no_layer": -0.758}, "r2SCAN": {"vacuum_step_hafnia_less_silica_eV": -1.499, "slab_gap_eV": 3.707, "highest_filled_state_shares": {"O": 0.94, "Si": 0.05, "Hf": 0.0, "B": 0.0, "Ba": 0.02}, "lowest_empty_state_shares": {"O": 0.39, "Si": 0.0, "Hf": 0.61, "B": 0.0, "Ba": 0.0}, "threshold_shift_V": 0.146, "largest_force_left_eV_per_angstrom": 0.079, "dopants": {"B": {"effective_coordination_number": 2.91, "oxygen_bond_angstrom": 1.369, "share_of_its_oxygens_on_Si": 0.25, "share_of_its_oxygens_on_Hf": 0.5}, "Ba": {"effective_coordination_number": 5.9, "oxygen_bond_angstrom": 2.704, "share_of_its_oxygens_on_Si": 0.48, "share_of_its_oxygens_on_Hf": 0.38}}, "Si_O_Si_bridges": 43, "oxygens_on_one_Si": 10, "O_O_bonds": 0}, "structure_from_the_learned_potentials": {"cell_angstrom": [10.5, 10.5, 31.0], "elements": "O O O O Si Si O Si Si Si Si O O Si O O O O Si O O O Si O O O Si Si O Si Si Si Si O O O O Si O O O Si O Si O O O O Si O O O O O O Si Si O Si O O O O O Si O O O O Si O O Hf O O O O O O O O O O O O O O Hf O Hf O Hf O O Hf O O O O O Hf Hf O Hf O O O O O Hf O Hf Hf Hf O Hf O Hf O Hf O O O O O O Hf Hf Hf O Hf O O O Hf Hf Hf O O O O Hf Hf O B O Ba Ba B O B Ba O B Ba O Ba B O O O O O O O B Ba O O O O", "tags": "111001101011111101001001001001000101011101111011100000110100111010100101112111121122211222112212121121212222222112221212121211122212112121121112111111111111111111111111111", "positions_angstrom": [[1.506, 4.215, 11.24], [2.418, 8.316, 15.526], [0.623, 6.509, 14.487], [1.158, 9.436, 7.519], [10.282, 9.322, 8.325], [8.772, 5.815, 11.137], [3.694, 2.531, 11.78], [3.871, 9.848, 6.834], [7.9, 3.806, 14.858], [7.702, 5.45, 6.785], [3.298, 0.478, 9.555], [5.016, 6.701, 14.097], [0.634, 8.904, 13.66], [9.529, 6.259, 14.22], [3.18, 0.771, 13.626], [1.935, 3.122, 13.577], [6.388, 6.367, 6.586], [9.706, 1.703, 10.439], [8.786, 3.986, 9.178], [4.925, 8.612, 6.664], [10.394, 4.19, 9.005], [4.45, 1.598, 9.155], [5.206, 7.167, 7.346], [0.866, 0.371, 11.96], [5.641, 7.363, 8.911], [8.546, 9.056, 5.746], [4.076, 6.519, 12.838], [4.771, 2.083, 7.642], [7.656, 3.997, 6.05], [0.918, 4.959, 9.918], [1.164, 9.407, 5.908], [3.706, 4.853, 8.242], [9.131, 0.048, 6.148], [4.907, 5.012, 9.471], [3.899, 6.18, 7.306], [8.433, 4.224, 10.744], [9.299, 10.493, 7.778], [2.034, 1.674, 14.326], [5.614, 0.75, 12.678], [4.826, 6.873, 11.418], [9.624, 7.906, 7.865], [0.378, 0.666, 10.421], [3.575, 4.949, 12.697], [0.042, 10.348, 13.244], [3.696, 10.484, 11.05], [0.422, 7.996, 5.499], [1.784, 1.063, 9.61], [7.29, 6.447, 10.734], [5.704, 6.33, 10.145], [3.931, 3.467, 7.41], [6.352, 2.299, 7.51], [4.395, 0.877, 6.598], [0.125, 0.099, 5.442], [2.744, 9.601, 5.649], [8.964, 10.32, 13.217], [2.657, 3.696, 12.227], [9.46, 7.758, 6.229], [7.631, 9.202, 15.986], [7.792, 2.586, 6.856], [8.871, 6.288, 6.009], [0.637, 0.882, 14.434], [2.628, 2.053, 15.807], [10.297, 6.116, 10.5], [8.246, 1.367, 5.866], [4.104, 0.988, 12.271], [8.867, 2.793, 8.067], [9.105, 4.948, 15.07], [2.251, 5.004, 8.94], [7.91, 5.144, 8.39], [1.63, 7.786, 14.181], [3.472, 9.816, 8.421], [10.498, 9.624, 9.881], [4.743, 0.552, 18.123], [3.901, 4.802, 17.378], [1.507, 9.442, 25.555], [9.5, 7.094, 19.283], [2.985, 9.417, 21.91], [7.76, 2.582, 18.038], [5.833, 5.718, 22.044], [6.749, 5.944, 25.558], [9.718, 9.267, 18.383], [5.688, 1.088, 20.004], [1.821, 7.691, 23.739], [9.564, 9.447, 25.506], [9.561, 5.951, 25.513], [0.623, 1.076, 19.706], [0.484, 2.562, 21.731], [5.602, 0.694, 25.127], [4.351, 4.201, 23.545], [8.193, 5.947, 24.036], [2.048, 7.966, 19.138], [5.63, 7.575, 21.717], [4.351, 0.694, 23.54], [7.077, 4.196, 23.742], [9.325, 7.677, 21.272], [7.076, 0.695, 23.742], [3.008, 5.87, 21.948], [4.307, 5.954, 25.503], [8.585, 5.949, 21.988], [5.892, 3.674, 20.373], [5.605, 4.195, 25.13], [4.185, 0.474, 21.377], [7.075, 7.696, 23.745], [4.476, 4.444, 21.461], [1.824, 0.694, 23.738], [9.604, 0.695, 23.552], [9.563, 2.445, 25.507], [6.75, 9.446, 25.558], [1.822, 4.198, 23.733], [2.939, 9.443, 24.022], [4.308, 9.446, 25.495], [9.828, 0.793, 21.42], [1.123, 9.723, 19.023], [0.359, 0.693, 25.133], [9.603, 4.198, 23.553], [5.601, 7.695, 25.131], [0.439, 9.17, 20.959], [0.359, 4.194, 25.134], [2.829, 2.693, 18.057], [0.357, 7.692, 25.137], [4.243, 7.486, 20.38], [1.506, 5.94, 25.556], [8.524, 9.581, 21.872], [1.506, 2.447, 25.549], [0.858, 4.278, 19.845], [3.335, 2.413, 21.72], [7.501, 2.696, 20.112], [2.942, 5.945, 24.025], [8.191, 9.446, 24.034], [4.309, 2.446, 25.494], [10.096, 4.556, 21.465], [6.75, 2.445, 25.554], [8.462, 0.771, 19.884], [3.205, 0.345, 19.52], [8.194, 2.445, 24.033], [2.226, 7.595, 21.097], [2.94, 2.447, 24.02], [5.731, 9.711, 21.71], [8.352, 2.254, 21.924], [9.604, 7.692, 23.552], [0.511, 6.459, 21.41], [1.826, 2.662, 20.177], [7.033, 9.895, 20.174], [4.351, 7.694, 23.542], [3.472, 3.995, 18.324], [8.791, 4.16, 20.034], [9.775, 4.798, 17.785], [4.474, 7.342, 17.859], [9.362, 7.956, 18.264], [5.63, 2.085, 17.086], [1.941, 2.489, 16.936], [7.858, 1.978, 12.201], [3.792, 9.793, 16.791], [8.372, 8.119, 15.956], [4.68, 4.028, 14.986], [8.555, 2.374, 14.8], [9.333, 0.752, 16.512], [2.527, 9.414, 16.401], [5.988, 9.583, 18.448], [1.447, 9.977, 16.997], [6.986, 3.927, 16.289], [6.898, 4.099, 13.671], [8.93, 7.433, 17.045], [0.66, 2.705, 17.046], [9.042, 6.082, 12.694], [6.773, 2.844, 17.158], [6.626, 8.937, 13.554], [8.63, 7.513, 14.718], [3.433, 4.173, 19.674], [7.235, 7.891, 20.482], [2.696, 7.386, 13.033]]}, "structure_after_r2SCAN": {"cell_angstrom": [10.5, 10.5, 31.0], "elements": "O O O O Si Si O Si Si Si Si O O Si O O O O Si O O O Si O O O Si Si O Si Si Si Si O O O O Si O O O Si O Si O O O O Si O O O O O O Si Si O Si O O O O O Si O O O O Si O O Hf O O O O O O O O O O O O O O Hf O Hf O Hf O O Hf O O O O O Hf Hf O Hf O O O O O Hf O Hf Hf Hf O Hf O Hf O Hf O O O O O O Hf Hf Hf O Hf O O O Hf Hf Hf O O O O Hf Hf O B O Ba Ba B O B Ba O B Ba O Ba B O O O O O O O B Ba O O O O", "tags": "111001101011111101001001001001000101011101111011100000110100111010100101112111121122211222112212121121212222222112221212121211122212112121121112111111111111111111111111111", "positions_angstrom": [[1.553, 4.101, 11.227], [2.424, 8.09, 15.566], [0.626, 6.301, 14.508], [1.158, 9.436, 7.519], [10.282, 9.322, 8.325], [8.764, 5.729, 11.185], [3.738, 2.406, 11.821], [3.871, 9.848, 6.834], [7.904, 3.549, 14.965], [7.702, 5.45, 6.785], [3.331, 0.455, 9.573], [5.039, 6.54, 14.118], [0.632, 8.718, 13.7], [9.53, 6.011, 14.284], [3.188, 0.609, 13.614], [1.919, 2.945, 13.561], [6.388, 6.367, 6.586], [9.764, 1.644, 10.505], [8.786, 3.986, 9.178], [4.925, 8.612, 6.664], [10.397, 4.174, 9.02], [4.45, 1.598, 9.155], [5.206, 7.167, 7.346], [0.889, 0.205, 11.994], [5.641, 7.363, 8.911], [8.546, 9.056, 5.746], [4.09, 6.375, 12.862], [4.771, 2.083, 7.642], [7.656, 3.997, 6.05], [0.94, 4.903, 9.948], [1.164, 9.407, 5.908], [3.706, 4.853, 8.242], [9.131, 0.048, 6.148], [4.923, 4.996, 9.444], [3.899, 6.18, 7.306], [8.411, 4.157, 10.743], [9.299, 10.493, 7.778], [2.042, 1.502, 14.322], [5.65, 0.605, 12.734], [4.815, 6.769, 11.435], [9.624, 7.906, 7.865], [0.418, 0.589, 10.471], [3.588, 4.805, 12.734], [0.061, 10.167, 13.269], [3.768, 10.402, 11.034], [0.422, 7.996, 5.499], [1.816, 1.022, 9.681], [7.294, 6.396, 10.762], [5.708, 6.306, 10.14], [3.931, 3.467, 7.41], [6.352, 2.299, 7.51], [4.395, 0.877, 6.598], [0.125, 0.099, 5.442], [2.744, 9.601, 5.649], [8.983, 10.14, 13.214], [2.674, 3.559, 12.241], [9.46, 7.758, 6.229], [7.704, 8.945, 16.113], [7.792, 2.586, 6.856], [8.871, 6.288, 6.009], [0.655, 0.691, 14.465], [2.655, 1.877, 15.798], [10.304, 6.032, 10.583], [8.246, 1.367, 5.866], [4.15, 0.859, 12.299], [8.867, 2.793, 8.067], [9.135, 4.681, 15.123], [2.251, 5.004, 8.94], [7.91, 5.144, 8.39], [1.626, 7.592, 14.214], [3.472, 9.816, 8.421], [10.509, 9.583, 9.881], [4.857, 0.219, 18.223], [3.833, 4.527, 17.436], [1.696, 9.076, 25.643], [9.663, 6.754, 19.346], [3.159, 9.057, 21.989], [7.835, 2.295, 18.099], [5.991, 5.346, 22.146], [6.939, 5.578, 25.646], [9.852, 8.933, 18.456], [5.842, 0.739, 20.095], [2.011, 7.326, 23.826], [9.754, 9.081, 25.593], [9.75, 5.585, 25.6], [0.739, 0.734, 19.794], [0.661, 2.195, 21.834], [5.791, 0.328, 25.214], [4.541, 3.836, 23.633], [8.383, 5.582, 24.124], [2.242, 7.682, 19.22], [5.811, 7.199, 21.811], [4.541, 0.329, 23.628], [7.266, 3.83, 23.83], [9.491, 7.32, 21.345], [7.266, 0.33, 23.83], [3.169, 5.512, 22.033], [4.497, 5.588, 25.591], [8.77, 5.592, 22.068], [6.052, 3.321, 20.477], [5.795, 3.83, 25.218], [4.356, 0.12, 21.476], [7.265, 7.33, 23.832], [4.622, 4.085, 21.545], [2.014, 0.328, 23.826], [9.793, 0.33, 23.64], [9.753, 2.08, 25.595], [6.94, 9.08, 25.646], [2.011, 3.832, 23.82], [3.129, 9.078, 24.11], [4.498, 9.081, 25.583], [9.973, 0.433, 21.501], [1.253, 9.402, 19.099], [0.548, 0.328, 25.221], [9.792, 3.832, 23.641], [5.79, 7.329, 25.218], [0.592, 8.831, 21.035], [0.549, 3.829, 25.221], [2.828, 2.395, 18.088], [0.546, 7.327, 25.224], [4.422, 7.08, 20.469], [1.695, 5.575, 25.644], [8.683, 9.225, 21.957], [1.696, 2.082, 25.637], [1.02, 3.904, 19.932], [3.51, 2.054, 21.828], [7.648, 2.34, 20.181], [3.131, 5.58, 24.112], [8.381, 9.08, 24.122], [4.498, 2.081, 25.582], [10.263, 4.186, 21.54], [6.94, 2.08, 25.642], [8.595, 0.415, 19.961], [3.329, 0.065, 19.623], [8.383, 2.08, 24.12], [2.396, 7.242, 21.174], [3.13, 2.081, 24.108], [5.886, 9.336, 21.793], [8.51, 1.896, 22.004], [9.793, 7.327, 23.64], [0.683, 6.11, 21.457], [1.983, 2.282, 20.277], [7.174, 9.532, 20.25], [4.54, 7.328, 23.63], [3.496, 3.665, 18.377], [8.948, 3.791, 20.122], [9.855, 4.476, 17.865], [4.575, 7.013, 17.939], [9.479, 7.629, 18.339], [5.683, 1.789, 17.197], [1.963, 2.234, 16.951], [7.893, 1.848, 12.23], [3.868, 9.484, 16.881], [8.415, 7.842, 16.065], [4.684, 3.847, 15.03], [8.514, 2.098, 14.921], [9.41, 0.468, 16.608], [2.591, 9.153, 16.469], [6.071, 9.23, 18.552], [1.532, 9.743, 17.079], [6.987, 3.674, 16.397], [6.915, 3.878, 13.774], [8.973, 7.129, 17.138], [0.677, 2.421, 17.059], [9.011, 5.885, 12.759], [6.818, 2.561, 17.246], [6.691, 8.79, 13.647], [8.634, 7.25, 14.818], [3.597, 3.766, 19.734], [7.405, 7.533, 20.562], [2.696, 7.217, 13.063]]}, "run_times": ["melt and quench of 2 cells with the learned potential PET-MAD, 64 runs (171 atoms): 2,115 to 7,243 s each on 4 vCPUs (AMD EPYC, Intel Xeon).", "r²SCAN relaxation, 126 runs (171 atoms): 145 to 894 s each on 16 vCPUs (AMD EPYC, Intel Xeon).", "HSE06 single point, 4 runs (171 atoms): 556 to 896 s each on 16 vCPUs (AMD EPYC, Intel Xeon)."]}